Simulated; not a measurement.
{"formula": "RbNa2Tl3Cl6", "space_group": "C2/m", "property": "spin–orbit splittings at the band edges", "method": {"name": "r²SCAN with spin–orbit coupling", "program": "dft", "known_error": "In our tests on 11 semiconductors with no atom heavier than tellurium, r²SCAN's split-off energies were typically 5% under the measured ones (in Carrier and Wei, arXiv:cond-mat/0403409), while its gaps are usually too narrow, and its spin splittings have had only one test against measurement (Sakano et al., arXiv:1205.3005)."}, "notes": ["The bands, and so the gap, were made self-consistent with spin–orbit coupling, with no atom moved.", "The crystal has an inversion, which with time reversal keeps every level twofold, so no band's spins are split.", "Coordinates of k are in the reciprocal axes of the conventional cell.", "The remaining notes are on the crystal's structure and ground state.", "Without spin–orbit coupling, the gap in r²SCAN+rVV10 of a halide of Tl or Pb is typically about 10% too narrow.", "With spin–orbit coupling a gap in r²SCAN+rVV10 is usually too narrow, so it needn't be nearer the real one than the gap without."], "values": {"r²SCAN_gap_without_the_coupling_eV": 3.63, "r²SCAN_gap_with_the_coupling_eV": 3.43, "valence_top_at": "zone-boundary point k = (1, 0, −0.5)", "conduction_bottom_at": "zone-boundary point k = (0.5, 0.5, 0)", "valence_spin_splitting_meV": 0, "valence_spin_splitting_coefficient_α_eV_Å": 0, "conduction_spin_splitting_meV": 0, "conduction_spin_splitting_coefficient_α_eV_Å": 0}, "structure": {"cell": {"a": 19.004, "b": 4.285, "c": 8.789, "beta": 104.22}, "sites": [["Rb", "2a", 0, 0, 0], ["Na", "4i", 0.3256, 0, 0.6586], ["Tl", "2c", 0, 0, 0.5], ["Tl", "4i", 0.3376, 0, 0.1777], ["Cl", "4i", 0.1771, 0, 0.1145], ["Cl", "4i", 0.1762, 0, 0.567], ["Cl", "4i", 0.4743, 0, 0.733]], "relaxed_in": "r²SCAN+rVV10", "starting_structure": "a calculated one from the Alexandria database"}, "ground_state": {"method": "r²SCAN+rVV10", "program": "dft", "energy_above_hull_meV_per_atom": 44, "magnetic_order": "none"}, "notes_on_the_results": {"notes": ["Without the coupling, neither edge is a threefold level that lies clear of the other bands, so no split-off energy is given."]}, "run_times": {"this_property": ["r²SCAN single point, 2 runs (12 atoms): 12 s (36 k-points) and 28 s (135 k-points) on 4 vCPUs (Intel Xeon).", "r²SCAN single point with band energies (12 atoms, 36 k-points, bands at 66 k-points): 9 s on 16 vCPUs (Intel Xeon).", "r²SCAN single point with band energies, 2 runs (12 atoms, 36 k-points): 16 s (bands at 15 k-points) and 26 s (bands at 34 k-points) on 4 vCPUs (Intel Xeon).", "r²SCAN+SOC single point with band energies (12 atoms, 36 k-points, with a search for the band edges over many further k-points): 15 s on 16 vCPUs (Intel Xeon).", "Together these used 12 vCPU-minutes."]}}